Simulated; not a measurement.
{"formula": "Ru3Ge7", "space_group": "Im-3m", "property": "Bader charges", "method": {"name": "r²SCAN, with Bader's analysis of the density", "program": "our DFT code", "known_error": "In our tests on over 100 crystals, our DFT code's and VASP's mean charges of an element differed by 0.01 e in the median, and by about 0.3 e at most, in perchlorates, where our DFT code's match a calculation with all the electrons."}, "notes": ["A Bader charge is not an oxidation state: in a salt it's usually smaller, and in an alloy it also counts how the atoms share the space.", "Our own script averages the atoms' charges, and gives any maximum of the density on a bond between two like atoms of a non-metal or metalloid to those atoms.", "Electrons between the atoms, as in an electride, count as an atom's unless the density has a maximum there."], "structure": {"cell": {"a": 8.678}, "sites": [["Ru", "12e", 0.3423, 0, 0], ["Ge", "12d", 0.25, 0, 0.5], ["Ge", "16f", 0.1609, 0.1609, 0.1609]], "relaxed_in": "r²SCAN", "starting_structure": "a calculated one from the Alexandria database"}, "values": {"mean_charges_e": {"Ru": -0.57, "Ge": 0.24}, "mean_basin_volumes_Å3": {"Ru": 16.7, "Ge": 16.2}}, "ground_state": {"method": "r²SCAN", "program": "our DFT code", "energy_above_hull_meV_per_atom": 88, "magnetic_order": "none"}, "run_times": {"this_property": ["Our DFT code, r²SCAN single point with Bader charges (20 atoms, 7×7×7 k-mesh): 61 s on 4 vCPUs (AMD EPYC)."]}}